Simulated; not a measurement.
{"formula": "Rb3Sb", "space_group": "P6_3/mmc", "property": "point defect", "of": {"defect": "Se on Sb's site"}, "method": {"name": "r²SCAN+rVV10 supercell at one k-point, searched from several starting structures in PBEsol, corrected for its size, and set against HSE06's band edges", "program": "VASP 6.6.1, with our DFT code for the band edges and the permittivity, and pydefect 0.10.1 for the correction"}, "notes": ["Charges from +1 to −1 were calculated, in a supercell of 48 atoms whose images lie 10.9 Å apart. There, at one mean-value k-point, away from Γ, VASP relaxed ten defect structures with PBEsol, and then, with r²SCAN+rVV10, the best at each charge that the defect held. A relaxation stops, often at its first step in the second functional, once it is predicted to gain under 4 meV more in the first or 8 meV in the second, and that gain is counted. One that runs out of steps may have up to 50 meV left. The size correction (after Kumagai and Oba) uses a static permittivity of 9.8 to 15.9 by axis.", "Only the nearest neighbours are listed, so longer bonds may be left out."], "caution": "Some of these results are doubtful; see the notes after them.", "values": {"host_band_gap_eV": 0.65, "stable_charges": [1, 0], "transition_levels": [{"charges": "+1/0", "above_valence_band_eV": 0.63, "below_conduction_band_eV": 0.02, "kind": "shallow donor"}], "formation_energy_with_fermi_level_at_valence_band_top_eV": {"+1": -0.3, "0": 0.34}, "formation_energy_with_fermi_level_in_mid_gap_eV": 0.03, "growth_for_these_energies": {"favours_the_defect": "most", "chemical_potentials_from_elements_at_0_K_eV": {"Se": -3.78, "Sb": -2.06}, "in_equilibrium_with": ["elemental Rb", "solid Rb₂Se from the Materials Project"]}}, "structure": {"cell": {"a": 6.306, "c": 11.124}, "sites": [["Rb", "2b", 0, 0, 0.25], ["Rb", "4f", "1/3", "2/3", 0.5837], ["Sb", "2c", "1/3", "2/3", 0.25]], "relaxed_in": "r²SCAN+rVV10", "starting_structure": "a calculated one from the Materials Project"}, "ground_state": {"method": "r²SCAN+rVV10", "program": "our DFT code", "energy_above_hull_meV_per_atom": 0, "magnetic_order": "none"}, "notes_on_the_results": {"notes": ["Aligned by the mean electrostatic potential, HSE06's valence-band top lies 0.20 eV below r²SCAN+rVV10's, and its conduction-band bottom 0.05 eV above r²SCAN+rVV10's, whose gap is 0.40 eV with the supercell's settings. These values leave out spin–orbit coupling, which narrows the ground state's gap by 0.03 eV. Unless it is said below, a deep level stays put while those edges move, so its depth changes by that edge's shift.", "The level (+1/0) is shallow: no deeper state of its electron was found by a search that began in PBEsol, and a hydrogen-like model with a calculated band mass of 0.17 free-electron masses binds it by roughly 0.017 eV.", "At a charge of +1, it has 10 Rb at 3.45 to 4.26 Å, where Sb had 11 Rb at 3.64 to 4.08 Å (of which 1 Rb is now 4.30 Å away).", "At a charge of −1 the extra electrons spread widely from each of the search's usual starting structures that settled in PBEsol, whose conduction band lies too low. So four distorted starting structures were relaxed again at a k-point where that band lies 0.48 eV higher. None gave a settled structure with those electrons localised in the gap. A DX centre isn't ruled out.", "With the Fermi level at the valence-band top, the formation energy is 2.09 eV at a charge of −1. By these runs that charge is never stable, and in a larger cell the defect may not keep it.", "With the Fermi level less than 0.30 eV above the valence-band top its energy is below zero, so it would form until it had pushed the Fermi level back.", "Another form of this crystal is 3 meV per atom lower, so this one may be unstable to a distortion that this supercell can't hold.", "The remaining notes are on the crystal's structure and ground state.", "In r²SCAN+rVV10, a gap as narrow as this crystal's is often half the real one, or less."], "on_the_method": {"known_error": "Twenty donors' levels were 0.15 eV from measured ones on average, but the seven deeper than 0.1 eV were 0.4 off and the worst 1.4; formation energies were 0.5 eV off for Schottky and Frenkel pairs, nearly all in halides, and a like calculation of neutral oxygen vacancies was 0.8 eV off."}}, "run_times": {"this_property": ["Our DFT code, r²SCAN single point, 2 runs (8 atoms): 7 s (32 k-points) and 16 s (144 k-points) on 4 vCPUs (AMD EPYC).", "Our DFT code, r²SCAN single point with band energies, 2 runs (8 atoms, 75 k-points): 15 s (bands at 39 k-points) and 23 s (bands at 56 k-points) on 4 vCPUs (AMD EPYC).", "Our DFT code, HSE06 single point with band energies (8 atoms, 75 k-points, bands at 3 k-points): 1.8 min on 16 vCPUs (AMD EPYC).", "Our DFT code, r²SCAN single point with band energies (8 atoms, 75 k-points, bands at 4 k-points): 8 s on 4 vCPUs (AMD EPYC).", "Our DFT code, r²SCAN DFPT Γ-point phonons, permittivity and Born charges with their ground state (8 atoms, 144 k-points, further k-points of its own for the field's response): 70 s on 16 vCPUs (AMD EPYC).", "Our DFT code, r²SCAN DFPT Γ-point phonons with their ground state (8 atoms, 600 k-points): 84 s on 16 vCPUs (AMD EPYC).", "pydefect, finite-size charge corrections, 10 runs: 2 s each on 4 vCPUs (Intel Xeon), summing to 20 s.", "Its runs, timed or not, include those on the perfect crystal, and any on an element, but not those behind its hull of competing phases."]}}